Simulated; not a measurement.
{"material": "amorphous Sb₉Se₉₁", "nominal_atomic_percent": {"Sb": 9.0, "Se": 91.0}, "how_its_cells_were_made": "A learned potential (a NEP) cooled 6 melts of about 100 atoms (starting temperature 1200 K) at 0.7 K/ps, under 0.3 GPa, and another, PET-MAD, annealed them. VASP, in r²SCAN+rVV10 without spin, then relaxed each glass's atoms and volume at 0 K. The melts were cooled under a load, which was chosen to bring six trial glasses near their measured densities. So fast a quench leaves more disorder than a real glass has, and the composition may really crystallise or unmix.", "cell": "Number 6 of 6. One cell's values scatter about the glass's.", "atoms_in_the_cell": {"Sb": 8, "Se": 89}, "structure": {"method": "A learned potential's quench, last relaxed in r²SCAN+rVV10 by our DFT code.", "cubic_cell_side_angstrom": 14.55, "positions_angstrom": {"Sb": [[2.19, 2.45, 7.19], [10.78, 12.66, 7.21], [12.74, 3.49, 6.12], [7.54, 0.12, 6.47], [9.9, 8.66, 6.12], [3.96, 13.82, 7.78], [0.62, 10.75, 3.39], [2.34, 3.83, 1.87]], "Se": [[7.2, 12.31, 2.07], [9.12, 0.55, 8.48], [13.77, 9.61, 1.55], [11.33, 5.77, 3.93], [7.12, 1.67, 3.19], [0.6, 2.92, 5.02], [8.9, 13.2, 10.11], [11.3, 1.72, 13.91], [7.0, 3.92, 6.78], [12.07, 2.59, 2.69], [1.47, 10.98, 8.05], [1.14, 8.19, 1.35], [3.48, 12.43, 10.05], [14.11, 14.32, 11.68], [2.39, 3.04, 13.92], [6.19, 12.65, 7.38], [2.17, 9.97, 12.35], [4.19, 9.22, 13.34], [1.84, 12.84, 6.63], [5.83, 4.52, 10.69], [6.33, 8.55, 10.3], [9.72, 7.72, 14.22], [10.92, 6.44, 8.59], [3.3, 13.07, 3.08], [10.66, 0.86, 3.51], [12.35, 11.53, 10.19], [12.17, 5.85, 12.69], [9.37, 4.47, 3.81], [0.54, 6.65, 3.05], [13.81, 1.28, 1.72], [4.74, 0.67, 0.42], [11.54, 6.26, 0.33], [12.91, 9.51, 9.19], [6.07, 10.02, 12.15], [8.17, 7.59, 1.36], [7.07, 7.82, 4.45], [9.2, 3.67, 6.05], [1.13, 11.6, 13.7], [10.46, 13.48, 13.98], [12.79, 0.6, 6.2], [7.88, 9.96, 5.06], [2.75, 0.21, 1.59], [1.55, 13.72, 12.78], [8.89, 11.44, 8.54], [9.1, 10.85, 11.61], [14.5, 0.63, 4.59], [9.05, 11.38, 13.85], [13.28, 12.56, 3.77], [3.54, 6.17, 1.61], [2.61, 6.12, 12.02], [14.01, 5.9, 6.21], [3.55, 4.69, 10.36], [12.83, 5.29, 9.56], [3.03, 4.84, 6.66], [5.69, 10.49, 2.43], [12.29, 12.25, 0.17], [13.51, 7.91, 12.66], [10.07, 7.94, 10.17], [5.05, 13.62, 11.31], [8.45, 4.03, 12.92], [6.51, 2.86, 12.32], [4.57, 1.59, 8.99], [8.91, 0.64, 1.95], [5.52, 7.17, 6.07], [14.41, 8.26, 10.57], [13.91, 13.25, 9.6], [9.95, 3.61, 11.15], [0.19, 9.1, 5.38], [11.59, 11.75, 2.38], [3.16, 9.5, 7.58], [13.67, 2.07, 14.0], [11.7, 10.5, 6.07], [4.0, 1.18, 11.24], [7.09, 5.48, 1.18], [10.94, 8.08, 3.82], [7.99, 7.05, 11.01], [9.15, 13.07, 5.18], [1.02, 4.63, 12.86], [3.76, 11.34, 1.47], [6.8, 6.08, 7.69], [5.13, 5.79, 14.47], [5.83, 2.51, 1.45], [14.48, 4.79, 1.75], [10.68, 1.42, 11.66], [7.0, 12.63, 14.34], [2.45, 8.58, 5.41], [3.81, 1.08, 5.72], [1.14, 5.67, 7.82], [12.72, 3.11, 8.72]]}}, "density": {"method": "The volume that VASP's r²SCAN+rVV10 gave after the learned potential's quench.", "known_error": "It was about 4% under the measured density in 32 chalcogenide glasses and films.", "g_per_cm3": 4.31}, "thermal_conductivity": {"method": "Calculated by the harmonic theory of Allen and Feldman, in r²SCAN+rVV10 without spin, by our plane-wave PAW DFT code. That relaxed the cell's atoms again at its volume, to 0.003 eV/Å, and found its force constants by perturbation theory, at 300 eV and Γ. They were interpolated to 4×4×4 wavevectors, with the long-ranged forces of the Born charges. A mode's diffusivity sums its couplings to the others by the heat flux, and we gave that sum's delta function a Gaussian's standard deviation of 0.35 meV, which is four spacings of the lower half of the modes. The modes have Bose–Einstein statistics, and the structure is frozen at every temperature. Anharmonicity, the long free paths of sound waves, any electrons' heat and a film's interfaces are left out.", "known_error": "It usually reads low, and it failed its check on changes. For about 35 chalcogenide glasses and films at room temperature, it gave a median of about 0.75 of the measured value, and 0.6 to 1.15 for eight in ten. Most bulk selenides read about 0.7, as did Ge₂Sb₂Te₅, the best-measured film, while one laboratory's films and two Te-rich glasses mostly read high. It followed the changes among bulk Ge–Ga–Se glasses, but among like tellurides it did worse than assuming none. Other temperatures are unchecked, and many such glasses soften or crystallise below 600 K.", "cautions": ["Some of these results are doubtful; see the notes after them."], "at_300_k_w_per_m_k": 0.126, "along_x_y_and_z_at_300_k_w_per_m_k": [0.15, 0.122, 0.106], "by_temperature_w_per_m_k": {"100 K": 0.118, "150 K": 0.123, "200 K": 0.125, "250 K": 0.126, "300 K": 0.126, "400 K": 0.127, "500 K": 0.127, "600 K": 0.127}, "notes_on_the_results": {"cautions": ["In this cell, some interpolated modes away from Γ are imaginary, and are left out.", "It had an imaginary mode of 8.1 cm⁻¹ at Γ, and was pushed along that and relaxed again."]}}, "run_times": ["r²SCAN+rVV10 relaxation, perturbation theory with a field and Allen–Feldman sums in our DFT code (97 atoms): 2,231 s on 16 vCPUs (AMD EPYC)."]}